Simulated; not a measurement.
{"series": "Loss of chd from M(acac)(chd) as a neutral molecule, in the gas", "what_changes": "the central atom, M", "about": "These values are gathered from the members' own records, and the series may have further members that aren't given here. A pair of members is compared in the methods that have both. The methods disagree on it if two put it in opposite orders, each by more than any stated margin, and it's otherwise too close to tell if one is within that margin. Signs are counted likewise. A percentage is null where the mean size is within the margin. Agreement between methods doesn't show that they're right.", "quantities": [{"quantity": "the reaction's enthalpy at 298 K, in kJ/mol", "methods_and_checks": ["Single points, in Gaussian bases, on PBE0-D3(BJ) structures, with shared vibrational and spin–orbit terms. CCSD(T) is in a triple-zeta basis, with MP2's correction to quadruple zeta. A member may never have been made. The check that follows covers only the members that are marked as within it. On 25 measured binding enthalpies of neutral ligands (mostly CO on transition metals, and amines and ethers on group 13), ωB97M-V is off by a mean of 13 kJ/mol (12%), and misses the marks that were set beforehand."], "members": [{"member": "Rh(acac)(chd)", "note": "ωB97M-V's reaction energy is 47 kJ/mol below CCSD(T)'s 345 (both electronic), so the main value is unsure. In ωB97M-V, Rh(acac) is a mixture of spins (⟨S²⟩ is 0.20, against 0.00 for a pure singlet), and its energy isn't corrected for that. In ωB97M-V the triplet of Rh(acac) is only 6 kJ/mol higher, which is too little to be sure of its spin.", "ωB97M-V": 288.0, "PBE0-D3(BJ)": 308.4, "r²SCAN-D4": 331.9, "ωB97M(2)": 341.3, "CCSD(T)": 335.0}, {"member": "Ir(acac)(chd)", "ωB97M-V": 401.3, "PBE0-D3(BJ)": 412.6, "r²SCAN-D4": 411.5, "ωB97M(2)": 436.4, "CCSD(T)": 416.9}], "agreement": {"margin": 4.0, "all methods": {"on_each_member's_sign": {"agree": 2, "disagree": 0}, "on_each_pair's_order": {"agree": 1, "disagree": 0}}, "PBE0-D3(BJ) against ωB97M-V": {"on_each_member's_sign": {"agree": 2, "disagree": 0}, "on_each_pair's_order": {"agree": 1, "disagree": 0}, "mean_difference": 15.8, "mean_absolute_difference_as_percent_of_the_mean_size": 4.6, "mean_absolute_difference_in_changes_between_members_as_percent_of_their_mean_size": 8.0}, "r²SCAN-D4 against ωB97M-V": {"on_each_member's_sign": {"agree": 2, "disagree": 0}, "on_each_pair's_order": {"agree": 1, "disagree": 0}, "mean_difference": 27.0, "mean_absolute_difference_as_percent_of_the_mean_size": 7.8, "mean_absolute_difference_in_changes_between_members_as_percent_of_their_mean_size": 29.7}, "ωB97M(2) against ωB97M-V": {"on_each_member's_sign": {"agree": 2, "disagree": 0}, "on_each_pair's_order": {"agree": 1, "disagree": 0}, "mean_difference": 44.2, "mean_absolute_difference_as_percent_of_the_mean_size": 12.8, "mean_absolute_difference_in_changes_between_members_as_percent_of_their_mean_size": 16.1}, "CCSD(T) against ωB97M-V": {"on_each_member's_sign": {"agree": 2, "disagree": 0}, "on_each_pair's_order": {"agree": 1, "disagree": 0}, "mean_difference": 31.3, "mean_absolute_difference_as_percent_of_the_mean_size": 9.1, "mean_absolute_difference_in_changes_between_members_as_percent_of_their_mean_size": 27.7}}}]}